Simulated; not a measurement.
{"formula": "MnSnO3", "space_group": "C2/c", "property": "band gap", "method": {"name": "HSE06, without phonons or spin–orbit coupling, but for the values that name the coupling", "program": "dft", "known_error": "In our tests on eight chalcogenides of divalent manganese, HSE06 missed the measured gap by 0.3 eV on average, and was about 1 eV too narrow in the one oxide."}, "notes": ["HSE06's band edges were sought on its k-mesh, at points where the ground state's bands lie at or near their edges, and where its own levels pointed to a narrower gap. So a place that symmetry doesn't fix is usually taken from those bands, and is only rough.", "That is with the moments along c, and is only an estimate, since a magnet's band edges may be other states in the two methods.", "Coordinates of k are in the reciprocal axes of the conventional cell.", "The remaining notes are on the crystal's structure and ground state.", "r²SCAN+U can choose the wrong magnetic order, or give one to a crystal that really has none."], "caution": "The crystal's structure or ground state is in some doubt; see the notes after the results.", "values": {"band_gap_eV": 2.4, "gap_type": "indirect", "valence_top_at": "near k = (0.65, 0, 0.29)", "conduction_bottom_at": "Γ", "least_direct_gap_eV": 2.57, "least_direct_gap_at": "Γ", "band_gap_with_spin_orbit_eV": 2.4, "sizes_of_the_largest_moments_within_atomic_spheres_μB": {"Mn": 4.21}}, "structure": {"cell": {"a": 10.387, "b": 9.242, "c": 5.554, "beta": 96.57}, "sites": [["Mn", "4e", 0, 0.112, 0.25], ["Mn", "4e", 0, 0.7099, 0.25], ["Sn", "8f", 0.2493, 0.4209, 0.0459], ["O", "8f", 0.1263, 0.064, 0.6249], ["O", "8f", 0.1275, 0.2395, 0.0669], ["O", "8f", 0.1461, 0.4364, 0.7123]], "relaxed_in": "r²SCAN+U (U = 1.7 eV on Mn)", "starting_structure": "a calculated one from the Alexandria database"}, "ground_state": {"method": "r²SCAN+U", "program": "dft", "energy_above_hull_meV_per_atom": 77, "band_gap_eV": 1.5, "band_gap_with_spin_orbit_eV": 1.5, "magnetic_order": "antiferromagnetic"}, "notes_on_the_results": {"notes": ["Spin–orbit coupling doesn't change the gap in r²SCAN+U on this structure, and so is taken not to change HSE06's.", "The remaining notes are on the crystal's structure and ground state.", "Another structure of this formula, a measured one (COD 1004021) in space group R-3, lies 75 meV per atom below the crystal."]}, "run_times": {"this_property": ["HSE06 single point with band energies (20 atoms, 36 k-points, bands at 5 k-points, spin-polarised): 2.1 min on 16 vCPUs (Intel Xeon)."]}}